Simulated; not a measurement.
{"formula": "Ta2NiS5", "space_group": "Cmcm", "property": "Seebeck coefficient against doping and temperature", "of": {"carriers": "holes"}, "method": {"name": "Boltzmann equation at a constant relaxation time, on r²SCAN's bands with spin–orbit coupling and without rVV10", "program": "The DFT code and BoltzTraP2 26.3.1", "known_error": "In our tests on six undoped semimetals at 300 K, it had the wrong sign in four, and missed the measured coefficients by 9 to 177 μV/K. In later tests with the DFT code on ScAs and WSi₂, whose bands overlap by over 1 eV, it had the right signs, and missed their small coefficients by up to 7 μV/K. In our tests on 18 doped crystals with gaps under 1 eV in r²SCAN, it missed 76 measured coefficients by 24 μV/K in the median, and nine in ten by under 100. Our checks add no k-points between the lines that a note describes, so a value can occasionally be off by several times what they show, above all where many bands cross near an edge, as in a supercell."}, "notes": ["Each mass is that of one parabolic band with as many holes and the same conductivity or Seebeck coefficient. Those are of the holes alone, and count the undoped crystal's own among them.", "While one sign of carrier conducts, the coefficient depends on how the relaxation time changes with energy, and not on its length. The second set of values has scattering in proportion to the density of states, which in doped crystals missed measurements by more, nearly always falling short, and sometimes had the wrong sign.", "Doping only moves the Fermi level in the static crystal's bands, which is crude at 10²¹ per cm³. Phonon drag and polarons are left out, and whether the crystal can be so doped or so heated isn't calculated."], "caution": "Some of these results are doubtful; see the notes after them.", "structure": {"cell": {"a": 3.415, "b": 12.221, "c": 15.107}, "sites": [["Ni", "4c", 0, 0.2003, 0.25], ["Ta", "8f", 0, 0.2777, 0.6092], ["S", "4c", 0, 0.8196, 0.25], ["S", "8f", 0, 0.0862, 0.1368], ["S", "8f", 0, 0.3512, 0.0493]], "relaxed_in": "r²SCAN+rVV10", "starting_structure": "a calculated one from the Materials Project"}, "values": {"net_doping_per_cm3": [1e+18, 1e+19, 1e+20, 1e+21], "seebeck_coefficient_microvolt_per_K": {"300 K": [-4, 4, 64, 13], "600 K": [-13, -10, 16, 28], "900 K": [-30, -29, -14, 35]}, "seebeck_coefficient_with_scattering_by_density_of_states_microvolt_per_K": {"300 K": [76, 80, 92, -8], "600 K": [41, 42, 54, -6], "900 K": [10, 11, 18, -2]}, "seebeck_coefficient_by_axis_microvolt_per_K": {"a": {"300 K": [-27, -19, 49, 10], "600 K": [-40, -37, -9, 23], "900 K": [-59, -57, -43, 25]}, "b": {"300 K": [-163, -160, -112, null], "600 K": [-150, -149, -140, 233], "900 K": [-84, -82, -57, 262]}, "c": {"300 K": [150, 150, 132, 21], "600 K": [149, 148, 138, 38], "900 K": [139, 138, 131, 52]}}, "conductivity_over_relaxation_time_1e18_per_ohm_m_s": {"300 K": [5.6, 5.6, 6.7, 26], "600 K": [11, 11, 12, 24], "900 K": [16, 16, 16, 22]}, "conductivity_over_relaxation_time_by_axis_1e18_per_ohm_m_s": {"a": {"300 K": [14, 14, 16, 54], "600 K": [29, 29, 29, 50], "900 K": [41, 41, 40, 47]}, "b": {"300 K": [0.16, 0.15, 0.11, null], "600 K": [0.28, 0.27, 0.23, 0.29], "900 K": [0.43, 0.42, 0.39, 0.63]}, "c": {"300 K": [2.3, 2.4, 3.9, 23], "600 K": [5.1, 5.2, 6.3, 21], "900 K": [7.1, 7.2, 8.1, 18]}}, "undoped_seebeck_coefficient_microvolt_per_K": {"300 K": -5, "600 K": -13, "900 K": -30}, "undoped_seebeck_coefficient_with_scattering_by_density_of_states_microvolt_per_K": {"300 K": 75, "600 K": 41, "900 K": 10}, "undoped_seebeck_coefficient_by_axis_microvolt_per_K": {"a": {"300 K": -28, "600 K": -40, "900 K": -59}, "b": {"300 K": -163, "600 K": -150, "900 K": -84}, "c": {"300 K": 150, "600 K": 149, "900 K": 139}}, "undoped_conductivity_over_relaxation_time_1e18_per_ohm_m_s": {"300 K": 5.6, "600 K": 11, "900 K": 16}, "undoped_conductivity_over_relaxation_time_by_axis_1e18_per_ohm_m_s": {"a": {"300 K": 14, "600 K": 29, "900 K": 41}, "b": {"300 K": 0.16, "600 K": 0.28, "900 K": 0.43}, "c": {"300 K": 2.3, "600 K": 5.1, "900 K": 7.1}}, "undoped_carriers_of_each_sign_per_cm3": {"300 K": 7.2e+19, "600 K": 1.7e+20, "900 K": 2.8e+20}, "fermi_level_below_the_valence_band_top_eV": {"300 K": [0.01, 0.02, 0.04, 0.25], "600 K": [0.03, 0.03, 0.05, 0.24], "900 K": [0.04, 0.04, 0.06, 0.22]}, "conductivity_mass_in_electron_masses": {"300 K": [0.63, 0.63, 0.64, 1.1], "600 K": [0.74, 0.74, 0.76, 1.2], "900 K": [0.93, 0.94, 0.96, 1.4]}, "seebeck_mass_in_electron_masses": {"300 K": [1.4, 1.4, 1.3, 0.44], "600 K": [1.1, 1.1, 1.0, 0.51], "900 K": [0.9, 0.9, 0.88, 0.63]}, "highest_power_factor_over_relaxation_time_1e10_W_per_m_K2_s": {"300 K": 5.2, "600 K": 4.8, "900 K": 2.8}, "doping_at_that_power_factor_per_cm3": {"300 K": 2e+20, "600 K": 5e+20, "900 K": 9e+20}, "seebeck_coefficient_at_that_power_factor_microvolt_per_K": {"300 K": 71, "600 K": 54, "900 K": 36}, "gap_of_these_bands_eV": 0.01}, "ground_state": {"method": "r²SCAN+rVV10", "program": "dft", "energy_above_hull_meV_per_atom": 1, "magnetic_order": "none"}, "notes_on_the_results": {"notes": ["The undoped crystal's own electrons and holes change the coefficient by 10 μV/K or more up to 10²⁰ per cm³ at 300 K, up to 10²⁰ at 600 K and up to 10²¹ at 900 K, and the second set's often at heavier doping and lower temperature too. Those values, of which some even have their sign reversed, hang on the gap, and on giving electrons and holes the same relaxation time. r²SCAN usually makes a gap too narrow. HSE06 gives these bands a gap of 0.46 eV.", "The bands have a gap of 0.01 eV, against a gap or overlap of under 0.05 eV without spin–orbit coupling. A narrow gap or an overlap can change much with the method, and these results with it.", "The sums count the calculated bands' states within 1.2 eV of the band edges, with BoltzTraP2's limit on the Fermi function's argument (fd._FD_XMAX) set to 60. For the second set, our script finds the mean squared velocity at each energy in bins of 0.005 meV, on up to eight randomly shifted k-meshes.", "BoltzTraP2 interpolated the bands from 357 k-points that symmetry leaves distinct, and misses further points near the edges by about 1 meV. The crystal's lattice planes lie up to 15.1 Å apart, so each k-point near a band edge was put on a line of 12 across the zone, at right angles to those planes. As a check, the sums were repeated with lines of half as many, and with a Fourier series that is smoother from one line to the next, and on a coarser mesh of the interpolated bands, each time with other random shifts. That changes the given tables of Seebeck coefficients and conductivities by 5% or less, with a coefficient's size taken as at least 86 μV/K and at most 500. Any that it changes by over 5%, or doesn't give, is null, as is an axis's coefficient wherever its conductivity is. So is any mass or power factor that rests on one, or itself changes by over 10%, or whose best doping isn't settled.", "If the real crystal has a gap, even HSE06 may leave it too narrow or closed, since the structure was relaxed without one, which can move the bonds that set it.", "The undoped values hang on the gap, and the coefficient above all on the assumption that electrons and holes have the same relaxation time. At 300, 600 and 900 K the two sets disagree even in its sign, so the bands alone don't settle it.", "The values without an axis are for grains of all orientations side by side. It can conduct under 5% as well along b as it does at best, so the coefficient there is of little use, and a few carriers of the other sign can set it.", "The highest power factor is sought among the dopings of 10¹⁷ to 10²¹ per cm³ that give the coefficient the carriers' own sign, and leave the Fermi level within 0.5 eV of the gap. At 300, 600 and 900 K its coefficient is under 100 μV/K in size, so the carriers' own conduction of heat would leave a poor thermoelectric.", "The remaining notes are on the crystal's structure and ground state.", "The ground state's bands, in r²SCAN+rVV10, touch or overlap only slightly, and that functional can close a real gap."]}, "run_times": {"this_property": ["r²SCAN single point (16 atoms, 40 k-points): 14 s on 4 vCPUs (AMD EPYC).", "r²SCAN single point (16 atoms, 300 k-points): 10 s on 16 vCPUs (AMD EPYC).", "r²SCAN single point with band energies, 3 runs (16 atoms, 160 k-points): from 10 s (bands at 15 k-points) to 31 s (bands at 429 k-points) on 16 vCPUs (AMD EPYC), summing to 63 s.", "r²SCAN+SOC single point with band energies, 4 runs (16 atoms, 192 k-points): from 33 s (bands at 36 k-points) to 4.5 min (bands at 232 k-points) on 16 vCPUs, summing to 6.7 min.", "BoltzTraP2, band interpolation and Boltzmann transport, 4 runs (16 atoms, 13 bands): from 12 s (267 irreducible k-points) to 28 s (357 irreducible k-points) on 4 vCPUs (AMD EPYC), summing to 69 s.", "Together these used 2.2 vCPU-hours."]}}